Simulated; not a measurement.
{"formula": "Er2SiO4Se", "space_group": "Pbcm", "property": "infrared spectrum", "method": {"name": "r²SCAN, from the harmonic vibrations at Γ and the Born charges", "program": "our DFT code", "known_error": "In our tests of r²SCAN on 200 measured infrared and Raman lines of 41 crystals, half of the frequencies were within 1.6% and nine in ten within 7%, soft ones worst, but no intensity was compared with a measurement; none of those tests used our PAW files with 4f in the core."}, "notes": ["By symmetry, the optical modes are 12Ag + 14B1g + 12B2g + 10B3g, seen in Raman spectra alone; 11B1u + 13B2u + 11B3u, seen in infrared spectra alone; and 10Au, seen in neither.", "Only a few kinds of bond are examined in naming a mode's motion, so it may also stretch others.", "The lines are at their harmonic, transverse frequencies. Stability away from Γ wasn't calculated. Intensities are areas, averaged over directions and for a mole of the formula as it's written. A relative one has the largest as 100, and is null where symmetry forbids the line. Brackets give the direction of the field that is absorbed. Only the main shares of the kinetic energy are given.", "The remaining notes are on the crystal's structure and ground state.", "Er is calculated as trivalent, with its 4f electrons held in the core, so their moment and levels are left out. Its PAW file is pslibrary's, regenerated with an added f projector that was set by agreement with VASP.", "The gap in r²SCAN is usually too narrow, but the 4f levels that are left out, above all Pr's and Tb's, can really lie inside a wide gap, and make the real one narrower still."], "values": {"infrared_active_lines": 35, "strongest_line_cm-1": 951, "its_intensity_km_per_mol": 948, "total_intensity_km_per_mol": 5934, "highest_polar_longitudinal_frequency_cm-1": 1007, "lines": [{"frequency_cm-1": 49, "symmetry": "B1u (∥ c)", "relative_intensity": 4, "raman_active": false, "kinetic_energy": "Er 85%"}, {"frequency_cm-1": 59, "symmetry": "B2g", "relative_intensity": null, "raman_active": true, "kinetic_energy": "Er 81%, Se 16%"}, {"frequency_cm-1": 66, "symmetry": "B1g", "relative_intensity": null, "raman_active": true, "kinetic_energy": "Er 96%"}, {"frequency_cm-1": 68, "symmetry": "B2u (∥ b)", "relative_intensity": 4, "raman_active": false, "kinetic_energy": "Er 58%, Se 41%"}, {"frequency_cm-1": 70, "symmetry": "Ag", "relative_intensity": null, "raman_active": true, "kinetic_energy": "Se 79%, Er 19%"}, {"frequency_cm-1": 75, "symmetry": "B1g", "relative_intensity": null, "raman_active": true, "kinetic_energy": "Er 94%"}, {"frequency_cm-1": 87, "symmetry": "Au", "relative_intensity": null, "raman_active": false, "kinetic_energy": "Er 75%, O 15%"}, {"frequency_cm-1": 95, "symmetry": "Ag", "relative_intensity": null, "raman_active": true, "kinetic_energy": "Er 85%"}, {"frequency_cm-1": 98, "symmetry": "B2u (∥ b)", "relative_intensity": 2, "raman_active": false, "kinetic_energy": "Er 66%, Se 33%"}, {"frequency_cm-1": 99, "symmetry": "B3u (∥ a)", "relative_intensity": 7, "raman_active": false, "kinetic_energy": "Er 79%, Se 16%"}, {"frequency_cm-1": 103, "symmetry": "B2u (∥ b)", "relative_intensity": 0, "raman_active": false, "kinetic_energy": "Er 82%, Se 17%"}, {"frequency_cm-1": 104, "symmetry": "B2g", "relative_intensity": null, "raman_active": true, "kinetic_energy": "Er 96%"}, {"frequency_cm-1": 107, "symmetry": "Ag", "relative_intensity": null, "raman_active": true, "kinetic_energy": "Er 90%"}, {"frequency_cm-1": 115, "symmetry": "B1u (∥ c)", "relative_intensity": 2, "raman_active": false, "kinetic_energy": "Er 90%"}, {"frequency_cm-1": 117, "symmetry": "B3g", "relative_intensity": null, "raman_active": true, "kinetic_energy": "Er 81%"}, {"frequency_cm-1": 120, "symmetry": "Au", "relative_intensity": null, "raman_active": false, "kinetic_energy": "Er 94%"}, {"frequency_cm-1": 121, "symmetry": "B1g", "relative_intensity": null, "raman_active": true, "kinetic_energy": "Se 94%"}, {"frequency_cm-1": 125, "symmetry": "B2u (∥ b)", "relative_intensity": 0, "raman_active": false, "kinetic_energy": "Er 95%"}, {"frequency_cm-1": 125, "symmetry": "B1u (∥ c)", "relative_intensity": 34, "raman_active": false, "kinetic_energy": "Se 62%, Er 30%"}, {"frequency_cm-1": 132, "symmetry": "B2g", "relative_intensity": null, "raman_active": true, "kinetic_energy": "Se 60%, Er 29%"}, {"frequency_cm-1": 133, "symmetry": "Ag", "relative_intensity": null, "raman_active": true, "kinetic_energy": "Er 85%"}, {"frequency_cm-1": 135, "symmetry": "B1g", "relative_intensity": null, "raman_active": true, "kinetic_energy": "Er 93%"}, {"frequency_cm-1": 138, "symmetry": "B3u (∥ a)", "relative_intensity": 4, "raman_active": false, "kinetic_energy": "Se 73%, Er 23%"}, {"frequency_cm-1": 140, "symmetry": "B3g", "relative_intensity": null, "raman_active": true, "kinetic_energy": "Er 65%, Se 33%"}, {"frequency_cm-1": 145, "symmetry": "Au", "relative_intensity": null, "raman_active": false, "kinetic_energy": "Se 93%"}, {"frequency_cm-1": 151, "symmetry": "B2g", "relative_intensity": null, "raman_active": true, "kinetic_energy": "Er 84%"}, {"frequency_cm-1": 159, "symmetry": "B1g", "relative_intensity": null, "raman_active": true, "kinetic_energy": "Er 92%"}, {"frequency_cm-1": 163, "symmetry": "B2u (∥ b)", "relative_intensity": 10, "raman_active": false, "kinetic_energy": "Se 88%"}, {"frequency_cm-1": 166, "symmetry": "Ag", "relative_intensity": null, "raman_active": true, "kinetic_energy": "Se 90%"}, {"frequency_cm-1": 167, "symmetry": "B3u (∥ a)", "relative_intensity": 0, "raman_active": false, "kinetic_energy": "Er 99%"}, {"frequency_cm-1": 177, "symmetry": "B1g", "relative_intensity": null, "raman_active": true, "kinetic_energy": "Se 80%"}, {"frequency_cm-1": 179, "symmetry": "B3u (∥ a)", "relative_intensity": 14, "raman_active": false, "kinetic_energy": "Se 83%"}, {"frequency_cm-1": 182, "symmetry": "B3g", "relative_intensity": null, "raman_active": true, "kinetic_energy": "Se 56%, Er 42%"}, {"frequency_cm-1": 225, "symmetry": "B1u (∥ c)", "relative_intensity": 3, "raman_active": false, "kinetic_energy": "O 52%, Si 34%", "motion": "shifts SiO₄ groups"}, {"frequency_cm-1": 236, "symmetry": "B2u (∥ b)", "relative_intensity": 42, "raman_active": false, "kinetic_energy": "O 49%, Si 31%, Er 16%", "motion": "shifts SiO₄ groups"}, {"frequency_cm-1": 236, "symmetry": "B2g", "relative_intensity": null, "raman_active": true, "kinetic_energy": "O 87%", "motion": "turns SiO₄ groups"}, {"frequency_cm-1": 239, "symmetry": "B2g", "relative_intensity": null, "raman_active": true, "kinetic_energy": "O 54%, Si 37%", "motion": "shifts SiO₄ groups"}, {"frequency_cm-1": 248, "symmetry": "B1u (∥ c)", "relative_intensity": 25, "raman_active": false, "kinetic_energy": "O 58%, Si 19%", "motion": "shifts SiO₄ groups"}, {"frequency_cm-1": 249, "symmetry": "B1g", "relative_intensity": null, "raman_active": true, "kinetic_energy": "O 74%, Si 23%", "motion": "shifts SiO₄ groups"}, {"frequency_cm-1": 255, "symmetry": "B3u (∥ a)", "relative_intensity": 19, "raman_active": false, "kinetic_energy": "O 90%", "motion": "turns SiO₄ groups"}, {"frequency_cm-1": 257, "symmetry": "Au", "relative_intensity": null, "raman_active": false, "kinetic_energy": "O 87%", "motion": "turns SiO₄ groups"}, {"frequency_cm-1": 262, "symmetry": "B1g", "relative_intensity": null, "raman_active": true, "kinetic_energy": "O 75%"}, {"frequency_cm-1": 270, "symmetry": "B3g", "relative_intensity": null, "raman_active": true, "kinetic_energy": "O 75%, Si 15%"}, {"frequency_cm-1": 277, "symmetry": "Ag", "relative_intensity": null, "raman_active": true, "kinetic_energy": "O 72%, Si 18%", "motion": "shifts SiO₄ groups"}, {"frequency_cm-1": 279, "symmetry": "B2u (∥ b)", "relative_intensity": 4, "raman_active": false, "kinetic_energy": "O 60%, Si 35%", "motion": "shifts SiO₄ groups"}, {"frequency_cm-1": 281, "symmetry": "B2g", "relative_intensity": null, "raman_active": true, "kinetic_energy": "O 95%", "motion": "turns SiO₄ groups"}, {"frequency_cm-1": 282, "symmetry": "Au", "relative_intensity": null, "raman_active": false, "kinetic_energy": "O 71%, Er 16%", "motion": "shifts SiO₄ groups"}, {"frequency_cm-1": 290, "symmetry": "B3u (∥ a)", "relative_intensity": 39, "raman_active": false, "kinetic_energy": "O 65%, Er 16%", "motion": "shifts SiO₄ groups"}, {"frequency_cm-1": 301, "symmetry": "B1g", "relative_intensity": null, "raman_active": true, "kinetic_energy": "O 79%, Si 19%", "motion": "turns SiO₄ groups"}, {"frequency_cm-1": 302, "symmetry": "B1u (∥ c)", "relative_intensity": 0, "raman_active": false, "kinetic_energy": "O 94%", "motion": "turns SiO₄ groups"}, {"frequency_cm-1": 326, "symmetry": "Ag", "relative_intensity": null, "raman_active": true, "kinetic_energy": "O 92%", "motion": "stretches Er–O"}, {"frequency_cm-1": 327, "symmetry": "B3g", "relative_intensity": null, "raman_active": true, "kinetic_energy": "O 91%", "motion": "stretches Er–O"}, {"frequency_cm-1": 329, "symmetry": "B2u (∥ b)", "relative_intensity": 3, "raman_active": false, "kinetic_energy": "O 93%", "motion": "turns SiO₄ groups"}, {"frequency_cm-1": 336, "symmetry": "B2g", "relative_intensity": null, "raman_active": true, "kinetic_energy": "O 69%, Si 28%", "motion": "shifts SiO₄ groups"}, {"frequency_cm-1": 358, "symmetry": "B1g", "relative_intensity": null, "raman_active": true, "kinetic_energy": "O 72%, Si 26%", "motion": "shifts SiO₄ groups"}, {"frequency_cm-1": 363, "symmetry": "Ag", "relative_intensity": null, "raman_active": true, "kinetic_energy": "O 92%", "motion": "bends SiO₄ groups"}, {"frequency_cm-1": 364, "symmetry": "B3g", "relative_intensity": null, "raman_active": true, "kinetic_energy": "O 92%", "motion": "bends SiO₄ groups"}, {"frequency_cm-1": 373, "symmetry": "B1u (∥ c)", "relative_intensity": 1, "raman_active": false, "kinetic_energy": "O 98%", "motion": "turns SiO₄ groups"}, {"frequency_cm-1": 384, "symmetry": "B2u (∥ b)", "relative_intensity": 0, "raman_active": false, "kinetic_energy": "O 95%", "motion": "turns SiO₄ groups"}, {"frequency_cm-1": 389, "symmetry": "Au", "relative_intensity": null, "raman_active": false, "kinetic_energy": "O 100%", "motion": "bends SiO₄ groups"}, {"frequency_cm-1": 403, "symmetry": "B3u (∥ a)", "relative_intensity": 0, "raman_active": false, "kinetic_energy": "O 98%", "motion": "bends SiO₄ groups"}, {"frequency_cm-1": 417, "symmetry": "B1u (∥ c)", "relative_intensity": 24, "raman_active": false, "kinetic_energy": "O 76%, Si 22%", "motion": "bends SiO₄ groups"}, {"frequency_cm-1": 443, "symmetry": "B2u (∥ b)", "relative_intensity": 24, "raman_active": false, "kinetic_energy": "O 78%, Si 20%", "motion": "bends SiO₄ groups"}, {"frequency_cm-1": 449, "symmetry": "B3g", "relative_intensity": null, "raman_active": true, "kinetic_energy": "O 99%", "motion": "bends SiO₄ groups"}, {"frequency_cm-1": 454, "symmetry": "B2g", "relative_intensity": null, "raman_active": true, "kinetic_energy": "O 81%, Si 18%", "motion": "bends SiO₄ groups"}, {"frequency_cm-1": 463, "symmetry": "B1g", "relative_intensity": null, "raman_active": true, "kinetic_energy": "O 79%, Si 17%", "motion": "bends SiO₄ groups"}, {"frequency_cm-1": 470, "symmetry": "Ag", "relative_intensity": null, "raman_active": true, "kinetic_energy": "O 100%", "motion": "bends SiO₄ groups"}, {"frequency_cm-1": 515, "symmetry": "Au", "relative_intensity": null, "raman_active": false, "kinetic_energy": "O 98%", "motion": "bends SiO₄ groups"}, {"frequency_cm-1": 522, "symmetry": "Au", "relative_intensity": null, "raman_active": false, "kinetic_energy": "O 72%, Si 26%", "motion": "bends SiO₄ groups"}, {"frequency_cm-1": 527, "symmetry": "B1u (∥ c)", "relative_intensity": 25, "raman_active": false, "kinetic_energy": "O 70%, Si 28%", "motion": "bends SiO₄ groups"}, {"frequency_cm-1": 537, "symmetry": "B3u (∥ a)", "relative_intensity": 36, "raman_active": false, "kinetic_energy": "O 69%, Si 29%", "motion": "bends SiO₄ groups"}, {"frequency_cm-1": 540, "symmetry": "B3u (∥ a)", "relative_intensity": 0, "raman_active": false, "kinetic_energy": "O 98%", "motion": "bends SiO₄ groups"}, {"frequency_cm-1": 552, "symmetry": "B2u (∥ b)", "relative_intensity": 6, "raman_active": false, "kinetic_energy": "O 83%, Si 16%", "motion": "bends SiO₄ groups"}, {"frequency_cm-1": 568, "symmetry": "B3g", "relative_intensity": null, "raman_active": true, "kinetic_energy": "O 77%, Si 22%", "motion": "bends SiO₄ groups"}, {"frequency_cm-1": 571, "symmetry": "Ag", "relative_intensity": null, "raman_active": true, "kinetic_energy": "O 77%, Si 23%", "motion": "bends SiO₄ groups"}, {"frequency_cm-1": 573, "symmetry": "B2g", "relative_intensity": null, "raman_active": true, "kinetic_energy": "O 83%, Si 16%", "motion": "bends SiO₄ groups"}, {"frequency_cm-1": 595, "symmetry": "B1g", "relative_intensity": null, "raman_active": true, "kinetic_energy": "O 85%", "motion": "bends SiO₄ groups"}, {"frequency_cm-1": 840, "symmetry": "B1u (∥ c)", "relative_intensity": 48, "raman_active": false, "kinetic_energy": "O 62%, Si 38%", "motion": "stretches Si–O antisymmetrically"}, {"frequency_cm-1": 841, "symmetry": "Au", "relative_intensity": null, "raman_active": false, "kinetic_energy": "O 96%", "motion": "stretches Si–O symmetrically"}, {"frequency_cm-1": 850, "symmetry": "B3g", "relative_intensity": null, "raman_active": true, "kinetic_energy": "O 95%", "motion": "stretches Si–O"}, {"frequency_cm-1": 855, "symmetry": "B2g", "relative_intensity": null, "raman_active": true, "kinetic_energy": "O 62%, Si 38%", "motion": "stretches Si–O antisymmetrically"}, {"frequency_cm-1": 857, "symmetry": "B3u (∥ a)", "relative_intensity": 6, "raman_active": false, "kinetic_energy": "O 98%", "motion": "stretches Si–O symmetrically"}, {"frequency_cm-1": 858, "symmetry": "Ag", "relative_intensity": null, "raman_active": true, "kinetic_energy": "O 98%", "motion": "stretches Si–O symmetrically"}, {"frequency_cm-1": 871, "symmetry": "B2u (∥ b)", "relative_intensity": 74, "raman_active": false, "kinetic_energy": "O 64%, Si 36%", "motion": "stretches Si–O antisymmetrically"}, {"frequency_cm-1": 883, "symmetry": "B1g", "relative_intensity": null, "raman_active": true, "kinetic_energy": "O 63%, Si 36%", "motion": "stretches Si–O antisymmetrically"}, {"frequency_cm-1": 934, "symmetry": "B1u (∥ c)", "relative_intensity": 48, "raman_active": false, "kinetic_energy": "O 57%, Si 43%", "motion": "stretches Si–O antisymmetrically"}, {"frequency_cm-1": 938, "symmetry": "B3g", "relative_intensity": null, "raman_active": true, "kinetic_energy": "O 62%, Si 38%", "motion": "stretches Si–O antisymmetrically"}, {"frequency_cm-1": 942, "symmetry": "Au", "relative_intensity": null, "raman_active": false, "kinetic_energy": "O 57%, Si 43%", "motion": "stretches Si–O antisymmetrically"}, {"frequency_cm-1": 945, "symmetry": "B2g", "relative_intensity": null, "raman_active": true, "kinetic_energy": "O 55%, Si 45%", "motion": "stretches Si–O antisymmetrically"}, {"frequency_cm-1": 948, "symmetry": "B1g", "relative_intensity": null, "raman_active": true, "kinetic_energy": "O 56%, Si 44%", "motion": "stretches Si–O antisymmetrically"}, {"frequency_cm-1": 951, "symmetry": "Ag", "relative_intensity": null, "raman_active": true, "kinetic_energy": "O 59%, Si 41%", "motion": "stretches Si–O antisymmetrically"}, {"frequency_cm-1": 951, "symmetry": "B3u (∥ a)", "relative_intensity": 100, "raman_active": false, "kinetic_energy": "O 57%, Si 42%", "motion": "stretches Si–O antisymmetrically"}, {"frequency_cm-1": 983, "symmetry": "B2u (∥ b)", "relative_intensity": 17, "raman_active": false, "kinetic_energy": "O 55%, Si 44%", "motion": "stretches Si–O antisymmetrically"}]}, "structure": {"cell": {"a": 5.948, "b": 6.859, "c": 10.692}, "sites": [["Er", "4c", 0.1079, 0.25, 0], ["Er", "4d", 0.368, 0.5272, 0.25], ["Si", "4c", 0.6126, 0.25, 0], ["O", "8e", 0.2229, 0.5674, 0.0317], ["O", "8e", 0.4446, 0.2414, 0.6212], ["Se", "4d", 0.0751, 0.871, 0.25]], "relaxed_in": "r²SCAN", "starting_structure": "a calculated one from the Materials Project"}, "ground_state": {"method": "r²SCAN", "program": "our DFT code", "energy_above_hull_meV_per_atom": 2, "magnetic_order_without_4f_moments": "none"}, "notes_on_the_results": {"notes": ["The Born charges, as means over directions and each element's atoms, are 3.98 for Er, 3.39 for Si, −2.31 for O and −2.11 for Se. A line's dipole needn't follow from the mean Born charges, since their principal values run from −2.72 to −1.82 for O and from −2.53 to −1.73 for Se."]}, "run_times": {"this_property": ["Our DFT code, r²SCAN DFPT Γ-point phonons, permittivity and Born charges with their ground state (32 atoms, 24 k-points, 192-point k-mesh for the field's response in a reduced basis): 26 min on 16 vCPUs (Intel Xeon)."]}}